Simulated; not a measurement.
{"formula": "SrFeF4", "space_group": "I4/mcm", "property": "Bader charges", "method": {"name": "r²SCAN+U (U = 2.5 eV on Fe), with Bader's analysis of the density", "program": "our DFT code", "known_error": "In our tests on over 100 crystals, our DFT code's and VASP's mean charges of an element differed by 0.01 e in the median, and by about 0.3 e at most, in perchlorates, where our DFT code's match a calculation with all the electrons."}, "notes": ["A Bader charge is not an oxidation state: in a salt it's usually smaller, and in an alloy it also counts how the atoms share the space.", "Our own script averages the atoms' charges, and gives any maximum of the density on a bond between two like atoms of a non-metal or metalloid to those atoms.", "The remaining notes are on the crystal's structure and ground state.", "In our tests on five chlorides and bromides, the gap in r²SCAN with a U was up to 1.5 eV too narrow. We have tested no fluoride, whose gap may be several eV too narrow.", "r²SCAN+U can choose the wrong magnetic order, or give one to a crystal that really has none."], "caution": "The crystal's structure or ground state is in some doubt; see the notes after the results.", "values": {"mean_charges_e": {"Sr": 1.73, "Fe": 1.57, "F": -0.83}, "mean_basin_volumes_Å3": {"Sr": 16.0, "Fe": 11.9, "F": 15.0}}, "structure": {"cell": {"a": 5.697, "c": 10.898}, "sites": [["Sr", "4a", 0, 0, 0.25], ["Fe", "4d", 0, 0.5, 0], ["F", "16l", 0.1767, 0.6767, 0.1261]], "relaxed_in": "r²SCAN+U (U = 2.5 eV on Fe)", "starting_structure": "a calculated one from the Alexandria database"}, "ground_state": {"method": "r²SCAN+U", "program": "our DFT code", "energy_above_hull_meV_per_atom": 58, "magnetic_order": "antiferromagnetic", "kind_of_order_is_decided_in_this_method": false}, "notes_on_the_results": {"notes": ["The remaining notes are on the crystal's structure and ground state.", "Another structure of this formula, one built by analogy with a form of BaFeF₄, in space group Cmc2_1, lies 24 meV per atom below the crystal.", "The magnetic order is undecided, since the lowest states are too close to rank with confidence."]}, "run_times": {"this_property": ["Our DFT code, r²SCAN+U single point with Bader charges (24 atoms, 128 k-points, spin-polarised): 54 s on 16 vCPUs (AMD EPYC)."]}}